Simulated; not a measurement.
{"formula": "Nb3Co6Si2", "space_group": "Im-3m", "property": "Bader charges", "method": {"name": "r²SCAN, with Bader's analysis of the density", "program": "our DFT code", "known_error": "In our tests on over 100 crystals, our DFT code's and VASP's mean charges of an element differed by 0.01 e in the median, and by about 0.3 e at most, in perchlorates, where our DFT code's match a calculation with all the electrons."}, "notes": ["A Bader charge is not an oxidation state: in a salt it's usually smaller, and in an alloy it also counts how the atoms share the space.", "Our own script averages the atoms' charges, and gives any maximum of the density on a bond between two like atoms of a non-metal or metalloid to those atoms.", "Electrons between the atoms, as in an electride, count as an atom's unless the density has a maximum there.", "The remaining notes are on the crystal's structure and ground state.", "r²SCAN puts the magnetic metals Cr, Fe and Co too low in energy beside many of their compounds, so one that has been made can seem unstable, most of all where that element is among its competing phases.", "r²SCAN can give a metal moments that are too large, or that the real one lacks, and can choose the wrong order."], "caution": "The crystal's structure or ground state is in some doubt; see the notes after the results.", "values": {"mean_charges_e": {"Nb": 1.02, "Co": -0.46, "Si": -0.16}, "mean_basin_volumes_Å3": {"Nb": 14.6, "Co": 11.1, "Si": 13.0}}, "structure": {"cell": {"a": 8.169}, "sites": [["Nb", "12e", 0.2722, 0, 0], ["Co", "24h", 0, 0.3459, 0.3459], ["Si", "8c", 0.25, 0.25, 0.25]], "relaxed_in": "r²SCAN", "starting_structure": "a calculated one from the Alexandria database"}, "ground_state": {"method": "r²SCAN", "program": "our DFT code", "energy_above_hull_meV_per_atom": 43, "magnetic_order": "ferromagnetic", "kind_of_order_is_decided_in_this_method": false}, "notes_on_the_results": {"notes": ["The remaining notes are on the crystal's structure and ground state.", "The magnetic order is undecided, since the lowest states are too close to rank with confidence."]}, "run_times": {"this_property": ["Our DFT code, r²SCAN single point with Bader charges (22 atoms, 8×8×8 k-mesh, spin-polarised): 74 s on 16 vCPUs (Intel Xeon)."]}}